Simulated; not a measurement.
{"formula": "La3Ag2Al", "space_group": "P4/mmm", "property": "electric field gradients and quadrupole couplings", "method": {"name": "r²SCAN", "program": "dft", "known_error": "In our tests on 74 crystals, 83 quadrupole couplings of various elements lay typically 10% from the measured ones, and within 25% four times in five, though small ones can be far off."}, "notes": ["The gradients are for atoms at rest. Vzz is the tensor's principal value of largest size. A coupling is the size of eQVzz/h, for the isotope's tabulated quadrupole moment Q (Stone, IAEA, INDC(NDS)-0833, 2021). A site's number counts its element's sites in the structure's order."], "caution": "Some of these results are doubtful; see the notes after them.", "structure": {"cell": {"a": 3.792, "c": 11.572}, "sites": [["La", "1a", 0, 0, 0], ["La", "2g", 0, 0, 0.3348], ["Ag", "2h", 0.5, 0.5, 0.1666], ["Al", "1d", 0.5, 0.5, 0.5]], "relaxed_in": "r²SCAN", "starting_structure": "a calculated one from the Alexandria database"}, "values": {"sites": {"La1": {"Vzz_1e21_V_per_m2": -4.59, "asymmetry": 0.0, "isotope": "139La", "quadrupole_coupling_size_MHz": 22.9, "highest_NQR_line_MHz": 4.9}, "La2": {"Vzz_1e21_V_per_m2": -0.43, "asymmetry": 0.0, "isotope": "139La", "quadrupole_coupling_size_MHz": 2.15, "highest_NQR_line_MHz": 0.46}, "Ag": {"Vzz_1e21_V_per_m2": null}, "Al": {"Vzz_1e21_V_per_m2": -1.21, "asymmetry": 0.0, "Vzz_axis": "along c", "isotope": "27Al", "quadrupole_coupling_size_MHz": 4.31, "highest_NQR_line_MHz": 1.29}}}, "ground_state": {"method": "r²SCAN", "program": "dft", "energy_above_hull_meV_per_atom": 26, "magnetic_order": "none"}, "notes_on_the_results": {"notes": ["In 10²¹ V/m², Vzz comes out as −0.08 (asymmetry 0.00) at Ag. That isn't given as a value, since it changes much with the k-points.", "By Löwdin's projections, Al's p orbital along the axis of Vzz holds 0.83 electrons, and the two across it 0.68 each on average. These counts move charge from anions to cations, so they compare only between sites with like neighbours, and to about 0.03 electron. In our tests an imbalance of under 0.2 electron followed the gradient poorly.", "At La1 and La2, a coarser mesh of k-points may change the gradient by up to a quarter, or by 0.04 × 10²¹ V/m² where it is small."]}, "run_times": {"this_property": ["r²SCAN single point with electric field gradients (6 atoms, 2,250 k-points): 15 s on 16 vCPUs (AMD EPYC).", "r²SCAN single point with electric field gradients (6 atoms, 1,152 k-points): 18 s on 4 vCPUs (AMD EPYC).", "r²SCAN single point (6 atoms, 486 k-points): 16 s on 4 vCPUs (AMD EPYC).", "Together these used 6.3 vCPU-minutes."]}}